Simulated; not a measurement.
{"formula": "Sr3Ru2O9", "space_group": "P-1", "property": "vacancy", "of": {"defect": "Ru vacancy", "charge": 0}, "method": {"name": "r²SCAN supercell, relaxed in a fixed cell", "program": "dft", "known_error": "In 25 pure metals the vacancy's energy was 0.3 eV from the measured one on average and up to 1.1 eV off, and five vacancies other than O's in compounds with a gap were 0.2 to 1.1 eV too low; no alloy or metallic compound was checked, and of magnetic compounds only two oxides, whose O vacancies were 0.3 and 0.9 eV too high."}, "notes": ["Only the neutral defect was calculated, though in a crystal with a gap a charged one may cost less.", "An element's sites are numbered in the order in which the structure lists them.", "The remaining notes are on the crystal's structure and ground state.", "r²SCAN can choose the wrong magnetic order, or give one to a crystal that really has none."], "caution": "The crystal's structure or ground state is in some doubt; see the notes after the results.", "values": {"formation_energy_with_its_atom_put_in_its_element_eV": null, "element_as": null, "change_of_net_moment_muB": null}, "structure": {"cell": {"a": 6.968, "b": 8.129, "c": 14.151, "alpha": 80.18, "beta": 85.46, "gamma": 81.07}, "sites": [["Sr", "2i", 0.0987, 0.2679, 0.1967], ["Sr", "2i", 0.1106, 0.2461, 0.6912], ["Sr", "2i", 0.2526, 0.0171, 0.4409], ["Sr", "2i", 0.2593, 0.0337, 0.9435], ["Sr", "2i", 0.3869, 0.5115, 0.3785], ["Sr", "2i", 0.394, 0.5069, 0.8783], ["Ru", "2i", 0.1404, 0.6523, 0.5819], ["Ru", "2i", 0.1435, 0.658, 0.077], ["Ru", "2i", 0.3447, 0.8404, 0.1852], ["Ru", "2i", 0.3467, 0.8442, 0.6829], ["O", "2i", 0.0293, 0.7489, 0.4734], ["O", "2i", 0.039, 0.7675, 0.968], ["O", "2i", 0.0398, 0.4493, 0.3418], ["O", "2i", 0.0623, 0.8574, 0.1417], ["O", "2i", 0.0635, 0.8711, 0.6399], ["O", "2i", 0.0693, 0.4395, 0.8701], ["O", "2i", 0.2629, 0.8475, 0.3087], ["O", "2i", 0.2678, 0.883, 0.8003], ["O", "2i", 0.2752, 0.4487, 0.5518], ["O", "2i", 0.2829, 0.4582, 0.0574], ["O", "2i", 0.2902, 0.6059, 0.2041], ["O", "2i", 0.2978, 0.6114, 0.7087], ["O", "2i", 0.3571, 0.0477, 0.1194], ["O", "2i", 0.3768, 0.0406, 0.6058], ["O", "2i", 0.3807, 0.751, 0.5502], ["O", "2i", 0.3879, 0.223, 0.3004], ["O", "2i", 0.3933, 0.7693, 0.0487], ["O", "2i", 0.3954, 0.2254, 0.7927]], "relaxed_in": "r²SCAN", "starting_structure": "a calculated one from the Alexandria database"}, "ground_state": {"method": "r²SCAN", "program": "dft", "energy_above_hull_meV_per_atom": 19, "magnetic_order": "ferrimagnetic"}, "notes_on_the_results": {"notes": ["Its energy isn't settled. Of the 75 atoms over 5.1 Å away, it moves 4 by more than the 0.5 Å that is allowed. The largest such move is O's 0.71 Å, so the supercell may be too small for it, or the crystal unstable. In a supercell of 112 atoms that repeats every 9.9 Å, the calculation gave 5.93 eV for the vacancy on Ru2, against hcp Ru (space group P6_3/mmc). Relaxed again without the vacancy, the supercell stays 0.09 eV above the undistorted crystal, so the vacancy is set against the undistorted one, with only 0.05 eV taken off for that. A lone vacancy's energy in this crystal may be very different, so nothing here counts as a value. A learned potential (PET-OMat) gave DFT its first guess. 20 further starting structures for DFT, on two of the sites, had a new bond or two between the vacancy's anions, or one anion moved into the empty site. Those gave no clearly lower form.", "The remaining notes are on the crystal's structure and ground state.", "The crystal's relaxation began in space group R-3c with 28 atoms in the primitive cell, and didn't keep that symmetry.", "Its opposed Ru moments are equal, as in an antiferromagnet, and it counts as ferrimagnetic only because no symmetry relates their sites.", "Against the structure on which the magnetic orders were first compared, the lowest one's relaxation strains the crystal by up to 9.2% and shifts atoms by up to 0.59 Å.", "Without a U, the gap in r²SCAN of a compound with moments on an open d shell can be several times too narrow.", "The ground state leaves out spin–orbit coupling, which is strong on Ru, and can change or remove the moments, and with them the order and any gap."]}, "run_times": {"this_property": ["The learned potential PET-OMat, relaxations of a supercell with a vacancy (111 atoms, 4 defect positions): 9.7 min on 16 vCPUs (AMD EPYC).", "r²SCAN relaxation in a fixed cell, 26 runs (8 k-points, spin-polarised): from 2.7 min (111 atoms, 2 steps) to 24 min (111 atoms, 34 steps) on 16 vCPUs, summing to 5.7 h.", "r²SCAN single point, 18 runs (spin-polarised): from 41 s (56 atoms, 16 k-points) to 12 min (112 atoms, 32 k-points) on 16 vCPUs, summing to 68 min.", "Together these used 111 vCPU-hours.", "Its runs, timed or not, include those on the perfect crystal, but not any shared ones behind its element's energy."]}}